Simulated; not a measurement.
{"formula": "As", "space_group": "R-3m", "property": "the elastic constants, and the bulk, shear and Young's moduli, in a hybrid", "method": {"name": "small strains in a hybrid, starting from the crystal as relaxed in r²SCANh", "program": "dft", "run_in": "r²SCANh", "as_run": ["The DFT code strained the relaxed crystal in r²SCANh. Its stresses are corrected for a coarse k-mesh by runs of r²SCAN."], "by_quantity": ["bulk modulus: r²SCANh, Hill's mean"], "in_general": "The crystal is strained slightly along each independent direction, in the hybrid that relaxed it and its own magnetic order. Each cell's atoms are relaxed on a coarse k-mesh, and r²SCAN's change of stress on a fine one corrects for that, except in a magnetic or correlated insulator, or where a strain nearly closes r²SCAN's gap. The moduli are Hill's means at 0 K. The DFT code relaxes the crystal and each strained cell's atoms, and gives the stresses. Our own scripts combine them and fit the constants."}, "notes": ["The DFT code strained the relaxed crystal in r²SCANh. Its stresses are corrected for a coarse k-mesh by runs of r²SCAN."], "caution": "Some of these results are doubtful; see the notes after them.", "structure": {"cell": {"a": 3.578, "c": 15.309}, "sites": [["As", "6c", 0, 0, 0.211]], "relaxed_in": "r²SCANh", "starting_structure": "a measured one from the Crystallography Open Database"}, "values": {"bulk_modulus_in_GPa": 21, "shear_modulus_in_GPa": 14, "Young's_modulus_in_GPa": 35}, "notes_on_the_results": {"notes": ["Elastic constants in GPa (atoms relaxed under strains of about 1%, x along a and y in the plane of a and b): C₁₁ = 120, C₁₂ = 20.9, C₁₃ = 7.0, C₃₃ = 7.3, C₄₄ = 1.8, C₁₄ = −1.7.", "A polycrystal, by Hill's mean: bulk modulus 21.2 GPa, shear modulus 14.1 GPa, Young's modulus 34.7 GPa, Poisson's ratio 0.23. The crystal is so anisotropic that the mean is only a rough guide, since Reuss's and Voigt's bounds put the bulk modulus between 7.3 and 35.2 GPa and the shear modulus between 3.5 and 24.7 GPa.", "Held at the hybrid's lattice and not its own, and with its atoms relaxed, r²SCAN gives a bulk modulus of 20.8 GPa and a shear modulus of 13.5 GPa."], "on_the_method": {"caveats": ["Its layers, chains or molecules are all but unbound in this functional, so its volume probably depends on where the relaxation stopped."]}}, "run_times": {"this_calculation": ["r²SCAN relaxation in a fixed cell for the elastic constants, 5 runs (2 atoms, 1,323 k-points): from 14 s (3 steps) to 46 s (5 steps) on 4 vCPUs (Intel Xeon), summing to 3.0 min.", "r²SCANh relaxation in a fixed cell for the elastic constants, 4 runs (2 atoms, 196 k-points): from 29 s (1 step) to 92 s (3 steps) on 16 vCPUs (AMD EPYC), summing to 3.5 min.", "r²SCAN single point for the elastic constants, 8 runs (2 atoms): from 2 s (196 k-points) to 9 s (1,323 k-points) on 4 vCPUs, summing to 35 s.", "Together these used 70 vCPU-minutes."]}}